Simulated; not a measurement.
{"material": "amorphous SnTiO₄ on 4H-SiC", "family": "amorphous insulators on GaN and silicon carbide", "design": {"channel": "4H-SiC", "host": "Ti", "guest": "Sn", "share": 0.5, "nitrogen": 0}, "what": "one periodic stack of partly crystallised SnTiO₄ and 4H-SiC(0001), with two interfaces", "formula": "Sn17Ti17C120H24O80Si120", "method": "Quenched from the melt with the learned potential PET-MAD, and partly relaxed in r²SCAN with the channel's inner planes held. The barriers use this stack's line-up, HSE06 edges for the channel, and dielectric-dependent PBE0 edges for the vibrating glass. The channel is two mirrored halves, whose backs are capped with hydrogen and face each other across a gap.", "check_against_measurements": {"summary": "Barriers for holes were compared with 18 photoemission values from three groups, mostly of simple oxides on GaN. A change of insulator within one group's values was 0.63 eV off, against 1.03 eV for predicting no change, but among the metal oxides alone it was hardly better than predicting no change. Barriers for electrons failed the same check (1.6 eV off, no better than no change), and oxynitrides, the interface's own dipole and the other properties are unchecked.", "properties": {"barrier for holes": {"bar": "missed, with an error in a change of 0.63 eV, where 0.5 was allowed and predicting no change gives 1.03", "least_change_taken_as_resolved": "0.65 eV"}}, "failed": {"barrier for electrons": "an error in a change of 1.63 eV, against a bar of 0.50 and 1.60 for predicting no change"}}, "known_limit": "Against 12 measured cases on GaN and SiC, ten of this method's conduction edges were within about 0.8 eV, as often high as low. MgO's was about 3 eV too low, and that of an oxide of Al and Ti 1.5 eV too high. So a change in the barrier for electrons between insulators was no better than predicting none.", "caveats": ["By our own rule, a cell is partly crystallised if its cations' strongest Bragg peak is over half a perfect crystal's. Glassy ones have 0.15 to 0.4 of it, and some lie between.", "The hybrid's gaps of these glasses can miss those of real films by about 2 eV either way. Silica's is 9.9 eV against a measured 8.9 (Afanas'ev and Stesmans, 2000), and MgO's barriers on GaN are 2.3 eV for holes and 0.1 for electrons, against a measured 1.2 and 2.8 (Supardan and colleagues, 2019)."], "quench_ps": 14.1, "partly_crystallised": true, "strongest_bragg_peak_of_the_cations": 0.524, "barriers_ev": {"electrons": -0.845, "holes": 2.19}, "r2scan_gap_at_one_k_point_ev": 1.617, "largest_force_left_ev_angstrom": 0.055, "structure_from_learned_potential": {"lattice_angstrom": [[9.228, 5.328, 0.0], [-9.228, 5.328, 0.0], [0.0, 0.0, 45.225]], "sites_fractional": [["Si", 0.9986, 0.5029, 0.6067], ["Si", 0.1675, 0.8374, 0.6074], ["Si", 0.9983, 0.9997, 0.6062], ["Si", 0.1658, 0.3361, 0.6049], ["Si", 0.3363, 0.6672, 0.6072], ["Si", 0.3329, 0.1675, 0.6053], ["Si", 0.4975, 0.5009, 0.606], ["Si", 0.6681, 0.8372, 0.6064], ["Si", 0.4994, 0.0015, 0.6063], ["Si", 0.667, 0.335, 0.6049], ["Si", 0.8331, 0.6684, 0.6053], ["Si", 0.8306, 0.1692, 0.6064], ["C", 0.169, 0.6696, 0.5936], ["C", 0.3331, 0.0012, 0.5921], ["C", 0.1656, 0.1672, 0.5924], ["C", 0.3336, 0.5023, 0.5914], ["C", 0.5005, 0.8349, 0.5928], ["C", 0.4994, 0.3351, 0.5919], ["C", 0.6655, 0.6687, 0.5925], ["C", 0.8333, 0.0026, 0.5923], ["C", 0.6644, 0.1673, 0.5916], ["C", 0.833, 0.5017, 0.5916], ["C", 0.0007, 0.8345, 0.592], ["C", 0.9979, 0.3354, 0.5923], ["Si", 0.1672, 0.6673, 0.5512], ["Si", 0.3331, 0.9999, 0.5505], ["Si", 0.1663, 0.1665, 0.5505], ["Si", 0.3335, 0.5008, 0.5502], ["Si", 0.4999, 0.8334, 0.5507], ["Si", 0.4998, 0.3336, 0.5502], ["Si", 0.6663, 0.6671, 0.5506], ["Si", 0.8332, 0.0004, 0.5506], ["Si", 0.6661, 0.1665, 0.5502], ["Si", 0.8335, 0.5003, 0.5502], ["Si", 0.0004, 0.8335, 0.5505], ["Si", 0.9993, 0.3337, 0.5506], ["C", 0.1667, 0.5, 0.5365], ["C", 0.3333, 0.8333, 0.5365], ["C", 0.1667, 1.0, 0.5365], ["C", 0.3333, 0.3333, 0.5365], ["C", 0.5, 0.6667, 0.5365], ["C", 0.5, 0.1667, 0.5365], ["C", 0.6667, 0.5, 0.5365], ["C", 0.8333, 0.8333, 0.5365], ["C", 0.6667, 1.0, 0.5365], ["C", 0.8333, 0.3333, 0.5365], ["C", 0.0, 0.6667, 0.5365], ["C", 0.0, 0.1667, 0.5365], ["Si", 0.1667, 0.5, 0.4946], ["Si", 0.3333, 0.8333, 0.4946], ["Si", 0.1667, 1.0, 0.4946], ["Si", 0.3333, 0.3333, 0.4946], ["Si", 0.5, 0.6667, 0.4946], ["Si", 0.5, 0.1667, 0.4946], ["Si", 0.6667, 0.5, 0.4946], ["Si", 0.8333, 0.8333, 0.4946], ["Si", 0.6667, 1.0, 0.4946], ["Si", 0.8333, 0.3333, 0.4946], ["Si", 0.0, 0.6667, 0.4946], ["Si", 0.0, 0.1667, 0.4946], ["C", 0.1667, 0.6667, 0.4807], ["C", 0.3333, 0.0, 0.4807], ["C", 0.1667, 0.1667, 0.4807], ["C", 0.3333, 0.5, 0.4807], ["C", 0.5, 0.8333, 0.4807], ["C", 0.5, 0.3333, 0.4807], ["C", 0.6667, 0.6667, 0.4807], ["C", 0.8333, 0.0, 0.4807], ["C", 0.6667, 0.1667, 0.4807], ["C", 0.8333, 0.5, 0.4807], ["C", 0.0, 0.8333, 0.4807], ["C", 0.0, 0.3333, 0.4807], ["Si", 0.1667, 0.6667, 0.4389], ["Si", 0.3333, 0.0, 0.4389], ["Si", 0.1667, 0.1667, 0.4389], ["Si", 0.3333, 0.5, 0.4389], ["Si", 0.5, 0.8333, 0.4389], ["Si", 0.5, 0.3333, 0.4389], ["Si", 0.6667, 0.6667, 0.4389], ["Si", 0.8333, 0.0, 0.4389], ["Si", 0.6667, 0.1667, 0.4389], ["Si", 0.8333, 0.5, 0.4389], ["Si", 0.0, 0.8333, 0.4389], ["Si", 0.0, 0.3333, 0.4389], ["C", 1.0, 0.5, 0.4251], ["C", 0.1667, 0.8333, 0.4251], ["C", 0.0, 0.0, 0.4251], ["C", 0.1667, 0.3333, 0.4251], ["C", 0.3333, 0.6667, 0.4251], ["C", 0.3333, 0.1667, 0.4251], ["C", 0.5, 0.5, 0.4251], ["C", 0.6667, 0.8333, 0.4251], ["C", 0.5, 1.0, 0.4251], ["C", 0.6667, 0.3333, 0.4251], ["C", 0.8333, 0.6667, 0.4251], ["C", 0.8333, 0.1667, 0.4251], ["Si", 1.0, 0.5, 0.3833], ["Si", 0.1667, 0.8333, 0.3833], ["Si", 0.0, 0.0, 0.3833], ["Si", 0.1667, 0.3333, 0.3833], ["Si", 0.3333, 0.6667, 0.3833], ["Si", 0.3333, 0.1667, 0.3833], ["Si", 0.5, 0.5, 0.3833], ["Si", 0.6667, 0.8333, 0.3833], ["Si", 0.5, 1.0, 0.3833], ["Si", 0.6667, 0.3333, 0.3833], ["Si", 0.8333, 0.6667, 0.3833], ["Si", 0.8333, 0.1667, 0.3833], ["C", 0.1667, 0.6667, 0.3693], ["C", 0.3333, 0.0, 0.3693], ["C", 0.1667, 0.1667, 0.3693], ["C", 0.3333, 0.5, 0.3693], ["C", 0.5, 0.8333, 0.3693], ["C", 0.5, 0.3333, 0.3693], ["C", 0.6667, 0.6667, 0.3693], ["C", 0.8333, 0.0, 0.3693], ["C", 0.6667, 0.1667, 0.3693], ["C", 0.8333, 0.5, 0.3693], ["C", 0.0, 0.8333, 0.3693], ["C", 0.0, 0.3333, 0.3693], ["H", 0.1667, 0.6667, 0.3457], ["H", 0.3333, 0.0, 0.3457], ["H", 0.1667, 0.1667, 0.3457], ["H", 0.3333, 0.5, 0.3457], ["H", 0.5, 0.8333, 0.3457], ["H", 0.5, 0.3333, 0.3457], ["H", 0.6667, 0.6667, 0.3457], ["H", 0.8333, 0.0, 0.3457], ["H", 0.6667, 0.1667, 0.3457], ["H", 0.8333, 0.5, 0.3457], ["H", 0.0, 0.8333, 0.3457], ["H", 0.0, 0.3333, 0.3457], ["Si", 0.9993, 0.4983, 0.9995], ["Si", 0.1659, 0.835, 0.9989], ["Si", 0.9979, 0.9988, 0.9995], ["Si", 0.1641, 0.3324, 0.9998], ["Si", 0.3325, 0.6658, 0.0006], ["Si", 0.333, 0.1651, 0.9998], ["Si", 0.4974, 0.4967, 0.0006], ["Si", 0.6674, 0.8337, 0.0005], ["Si", 0.4992, 0.9989, 0.0013], ["Si", 0.6634, 0.3316, 0.0006], ["Si", 0.8364, 0.6685, 0.999], ["Si", 0.8329, 0.168, 0.0013], ["C", 0.1653, 0.6679, 0.0132], ["C", 0.3325, 0.9986, 0.0139], ["C", 0.1659, 0.1652, 0.0132], ["C", 0.3318, 0.499, 0.0142], ["C", 0.5005, 0.8331, 0.0144], ["C", 0.4979, 0.3311, 0.0147], ["C", 0.6672, 0.6661, 0.0131], ["C", 0.8331, 0.0007, 0.0141], ["C", 0.6655, 0.166, 0.0144], ["C", 0.8319, 0.4996, 0.0132], ["C", 0.0008, 0.8343, 0.0138], ["C", 0.9985, 0.3328, 0.0147], ["Si", 0.1661, 0.667, 0.0552], ["Si", 0.3328, 0.9995, 0.0556], ["Si", 0.1666, 0.1663, 0.0552], ["Si", 0.3329, 0.4996, 0.0556], ["Si", 0.5001, 0.8332, 0.0559], ["Si", 0.4994, 0.3328, 0.0559], ["Si", 0.667, 0.6665, 0.0553], ["Si", 0.8336, 0.0002, 0.0558], ["Si", 0.6666, 0.1667, 0.056], ["Si", 0.8331, 0.5002, 0.0552], ["Si", 0.0004, 0.8335, 0.0554], ["Si", 0.9999, 0.3334, 0.0558], ["C", 0.1667, 0.5, 0.0695], ["C", 0.3333, 0.8333, 0.0695], ["C", 0.1667, 1.0, 0.0695], ["C", 0.3333, 0.3333, 0.0695], ["C", 0.5, 0.6667, 0.0695], ["C", 0.5, 0.1667, 0.0695], ["C", 0.6667, 0.5, 0.0695], ["C", 0.8333, 0.8333, 0.0695], ["C", 0.6667, 1.0, 0.0695], ["C", 0.8333, 0.3333, 0.0695], ["C", 0.0, 0.6667, 0.0695], ["C", 0.0, 0.1667, 0.0695], ["Si", 0.1667, 0.5, 0.1113], ["Si", 0.3333, 0.8333, 0.1113], ["Si", 0.1667, 1.0, 0.1113], ["Si", 0.3333, 0.3333, 0.1113], ["Si", 0.5, 0.6667, 0.1113], ["Si", 0.5, 0.1667, 0.1113], ["Si", 0.6667, 0.5, 0.1113], ["Si", 0.8333, 0.8333, 0.1113], ["Si", 0.6667, 1.0, 0.1113], ["Si", 0.8333, 0.3333, 0.1113], ["Si", 0.0, 0.6667, 0.1113], ["Si", 0.0, 0.1667, 0.1113], ["C", 0.1667, 0.6667, 0.1253], ["C", 0.3333, 0.0, 0.1253], ["C", 0.1667, 0.1667, 0.1253], ["C", 0.3333, 0.5, 0.1253], ["C", 0.5, 0.8333, 0.1253], ["C", 0.5, 0.3333, 0.1253], ["C", 0.6667, 0.6667, 0.1253], ["C", 0.8333, 0.0, 0.1253], ["C", 0.6667, 0.1667, 0.1253], ["C", 0.8333, 0.5, 0.1253], ["C", 0.0, 0.8333, 0.1253], ["C", 0.0, 0.3333, 0.1253], ["Si", 0.1667, 0.6667, 0.167], ["Si", 0.3333, 0.0, 0.167], ["Si", 0.1667, 0.1667, 0.167], ["Si", 0.3333, 0.5, 0.167], ["Si", 0.5, 0.8333, 0.167], ["Si", 0.5, 0.3333, 0.167], ["Si", 0.6667, 0.6667, 0.167], ["Si", 0.8333, 0.0, 0.167], ["Si", 0.6667, 0.1667, 0.167], ["Si", 0.8333, 0.5, 0.167], ["Si", 0.0, 0.8333, 0.167], ["Si", 0.0, 0.3333, 0.167], ["C", 1.0, 0.5, 0.1808], ["C", 0.1667, 0.8333, 0.1808], ["C", 0.0, 0.0, 0.1808], ["C", 0.1667, 0.3333, 0.1808], ["C", 0.3333, 0.6667, 0.1808], ["C", 0.3333, 0.1667, 0.1808], ["C", 0.5, 0.5, 0.1808], ["C", 0.6667, 0.8333, 0.1808], ["C", 0.5, 1.0, 0.1808], ["C", 0.6667, 0.3333, 0.1808], ["C", 0.8333, 0.6667, 0.1808], ["C", 0.8333, 0.1667, 0.1808], ["Si", 1.0, 0.5, 0.2227], ["Si", 0.1667, 0.8333, 0.2227], ["Si", 0.0, 0.0, 0.2227], ["Si", 0.1667, 0.3333, 0.2227], ["Si", 0.3333, 0.6667, 0.2227], ["Si", 0.3333, 0.1667, 0.2227], ["Si", 0.5, 0.5, 0.2227], ["Si", 0.6667, 0.8333, 0.2227], ["Si", 0.5, 1.0, 0.2227], ["Si", 0.6667, 0.3333, 0.2227], ["Si", 0.8333, 0.6667, 0.2227], ["Si", 0.8333, 0.1667, 0.2227], ["C", 0.1667, 0.6667, 0.2366], ["C", 0.3333, 0.0, 0.2366], ["C", 0.1667, 0.1667, 0.2366], ["C", 0.3333, 0.5, 0.2366], ["C", 0.5, 0.8333, 0.2366], ["C", 0.5, 0.3333, 0.2366], ["C", 0.6667, 0.6667, 0.2366], ["C", 0.8333, 0.0, 0.2366], ["C", 0.6667, 0.1667, 0.2366], ["C", 0.8333, 0.5, 0.2366], ["C", 0.0, 0.8333, 0.2366], ["C", 0.0, 0.3333, 0.2366], ["H", 0.1667, 0.6667, 0.2603], ["H", 0.3333, 0.0, 0.2603], ["H", 0.1667, 0.1667, 0.2603], ["H", 0.3333, 0.5, 0.2603], ["H", 0.5, 0.8333, 0.2603], ["H", 0.5, 0.3333, 0.2603], ["H", 0.6667, 0.6667, 0.2603], ["H", 0.8333, 0.0, 0.2603], ["H", 0.6667, 0.1667, 0.2603], ["H", 0.8333, 0.5, 0.2603], ["H", 0.0, 0.8333, 0.2603], ["H", 0.0, 0.3333, 0.2603], ["O", 0.8651, 0.8594, 0.9142], ["Ti", 0.7958, 0.6012, 0.7866], ["Sn", 0.8547, 0.8853, 0.6733], ["O", 0.6365, 0.464, 0.9165], ["Ti", 0.5261, 0.719, 0.7669], ["O", 0.6512, 0.0095, 0.6905], ["O", 0.6458, 0.3148, 0.9646], ["O", 0.8088, 0.3321, 0.6928], ["O", 0.6198, 0.8267, 0.8601], ["O", 0.4039, 0.2228, 0.865], ["O", 0.1687, 0.4799, 0.9101], ["O", 0.04, 0.0066, 0.7609], ["O", 0.9617, 0.6231, 0.8006], ["O", 0.4061, 0.7659, 0.7511], ["O", 0.342, 0.1687, 0.6419], ["O", 0.1107, 0.5469, 0.7554], ["Ti", 0.3334, 0.0599, 0.8309], ["O", 0.6689, 0.7659, 0.6973], ["Ti", 0.4863, 0.3486, 0.9374], ["O", 0.2287, 0.9374, 0.7973], ["O", 0.1524, 0.3285, 0.9646], ["O", 0.9628, 0.0621, 0.6988], ["O", 0.4227, 0.1944, 0.7539], ["Ti", 0.3121, 0.4868, 0.8915], ["Sn", 0.9013, 0.415, 0.7318], ["O", 0.2149, 0.0525, 0.7052], ["O", 0.3391, 0.6719, 0.965], ["Sn", 0.3161, 0.5476, 0.8218], ["Sn", 0.5092, 0.8104, 0.6751], ["O", 0.9445, 0.0623, 0.8114], ["O", 0.3625, 0.6255, 0.6985], ["Sn", 0.4947, 0.8108, 0.9394], ["O", 0.7152, 0.5873, 0.8598], ["O", 0.8517, 0.745, 0.7585], ["Ti", 0.1158, 0.1835, 0.8277], ["O", 0.9139, 0.2621, 0.7539], ["Sn", 0.3158, 0.0021, 0.6714], ["O", 0.9741, 0.1626, 0.9168], ["Ti", 0.8511, 0.9978, 0.9338], ["O", 0.8593, 0.6849, 0.9631], ["Sn", 0.2398, 0.6951, 0.7218], ["O", 0.4858, 0.1641, 0.9194], ["O", 0.1693, 0.8555, 0.962], ["O", 0.4989, 0.9964, 0.9642], ["Ti", 0.2724, 0.4597, 0.6722], ["O", 0.3424, 0.16, 0.9635], ["Ti", 0.6421, 0.6914, 0.8406], ["O", 0.1801, 0.2921, 0.8661], ["Ti", 0.8727, 0.9175, 0.7817], ["O", 0.994, 0.511, 0.6425], ["O", 0.3386, 0.3394, 0.6882], ["Ti", 0.2354, 0.1701, 0.8841], ["O", 0.9963, 0.9965, 0.642], ["O", 0.7067, 0.3473, 0.8595], ["O", 0.4591, 0.6728, 0.9059], ["O", 0.5078, 0.172, 0.6857], ["Sn", 0.7319, 0.6421, 0.722], ["O", 0.6733, 0.8437, 0.6432], ["O", 0.3776, 0.9412, 0.8508], ["O", 0.6705, 0.8442, 0.9641], ["Ti", 0.9799, 0.8034, 0.9335], ["Sn", 0.6681, 0.1757, 0.9358], ["O", 0.9994, 0.4915, 0.964], ["Sn", 0.1149, 0.3628, 0.7685], ["O", 0.4965, 0.998, 0.6428], ["O", 0.1724, 0.8515, 0.6435], ["O", 0.9126, 0.7513, 0.6952], ["O", 0.5566, 0.563, 0.7489], ["Sn", 0.5093, 0.3455, 0.6674], ["O", 0.3476, 0.8554, 0.6924], ["Ti", 0.3192, 0.0005, 0.9342], ["O", 0.0331, 0.5836, 0.7038], ["Sn", 0.4264, 0.3621, 0.7723], ["O", 0.3368, 0.4945, 0.7786], ["O", 0.454, 0.5025, 0.8472], ["O", 0.4863, 0.4907, 0.6423], ["O", 0.1237, 0.3639, 0.6969], ["O", 0.493, 0.4784, 0.965], ["Sn", 0.0159, 0.3508, 0.9373], ["O", 0.7925, 0.757, 0.8104], ["O", 0.8288, 0.1708, 0.9642], ["O", 0.5052, 0.201, 0.8178], ["Sn", 0.2263, 0.0217, 0.7515], ["O", 0.2745, 0.2287, 0.8049], ["Sn", 0.435, 0.8182, 0.873], ["O", 0.779, 0.49, 0.7492], ["O", 0.1793, 0.0013, 0.9128], ["O", 0.339, 0.3371, 0.9117], ["O", 0.8115, 0.1696, 0.6418], ["O", 0.6675, 0.3368, 0.6413], ["Ti", 0.1494, 0.7362, 0.7873], ["O", 0.6678, 0.9946, 0.9195], ["O", 0.8365, 0.3411, 0.9144], ["O", 0.7043, 0.8817, 0.7641], ["Ti", 0.1428, 0.1985, 0.7063], ["O", 0.2506, 0.6845, 0.8078], ["O", 0.1506, 0.0483, 0.8506], ["Ti", 0.6853, 0.1667, 0.6712], ["O", 0.5202, 0.7075, 0.8083], ["O", 0.8316, 0.6717, 0.6413], ["Sn", 0.798, 0.4965, 0.8908], ["O", 0.9667, 0.6702, 0.9075], ["O", 0.373, 0.8705, 0.9129], ["Sn", 0.89, 0.5662, 0.6711], ["O", 0.2079, 0.2698, 0.745], ["O", 0.1774, 0.815, 0.7469], ["O", 0.3542, 0.6616, 0.6437], ["O", 0.9786, 0.9854, 0.9636], ["O", 0.1163, 0.3633, 0.8136], ["O", 0.1715, 0.3491, 0.6403], ["Ti", 0.5641, 0.3641, 0.8417], ["O", 0.2884, 0.6129, 0.8615], ["O", 0.6837, 0.4919, 0.6903], ["O", 0.6043, 0.4625, 0.8017]]}, "structure_after_r2scan": {"lattice_angstrom": [[9.228, 5.328, 0.0], [-9.228, 5.328, 0.0], [0.0, 0.0, 45.225]], "sites_fractional": [["Si", 0.0005, 0.5023, 0.6061], ["Si", 0.1686, 0.8364, 0.6071], ["Si", 0.0001, 0.9994, 0.6057], ["Si", 0.1668, 0.3353, 0.6047], ["Si", 0.3377, 0.6666, 0.607], ["Si", 0.3341, 0.1664, 0.605], ["Si", 0.4983, 0.4995, 0.6059], ["Si", 0.6693, 0.8359, 0.6059], ["Si", 0.5008, 0.0013, 0.6057], ["Si", 0.6687, 0.3344, 0.6045], ["Si", 0.8345, 0.6682, 0.6051], ["Si", 0.8318, 0.1681, 0.6059], ["C", 0.1702, 0.6689, 0.5935], ["C", 0.334, 0.0003, 0.5919], ["C", 0.1672, 0.167, 0.5923], ["C", 0.3345, 0.5013, 0.5915], ["C", 0.5018, 0.8346, 0.5927], ["C", 0.5007, 0.3343, 0.5919], ["C", 0.6663, 0.6674, 0.5925], ["C", 0.8344, 0.0018, 0.5922], ["C", 0.6659, 0.167, 0.5914], ["C", 0.8343, 0.5016, 0.5916], ["C", 0.0016, 0.8337, 0.5919], ["C", 0.9992, 0.3345, 0.5922], ["Si", 0.1676, 0.6672, 0.551], ["Si", 0.3332, 0.9997, 0.5503], ["Si", 0.1666, 0.1664, 0.5503], ["Si", 0.3337, 0.5006, 0.5502], ["Si", 0.5002, 0.8333, 0.5506], ["Si", 0.5, 0.3335, 0.5502], ["Si", 0.6664, 0.6667, 0.5505], ["Si", 0.8334, 0.0002, 0.5504], ["Si", 0.6663, 0.1665, 0.5501], ["Si", 0.8337, 0.5003, 0.5501], ["Si", 0.0006, 0.8332, 0.5504], ["Si", 0.9995, 0.3335, 0.5504], ["C", 0.1667, 0.5, 0.5365], ["C", 0.3333, 0.8333, 0.5365], ["C", 0.1667, 1.0, 0.5365], ["C", 0.3333, 0.3333, 0.5365], ["C", 0.5, 0.6667, 0.5365], ["C", 0.5, 0.1667, 0.5365], ["C", 0.6667, 0.5, 0.5365], ["C", 0.8333, 0.8333, 0.5365], ["C", 0.6667, 1.0, 0.5365], ["C", 0.8333, 0.3333, 0.5365], ["C", 0.0, 0.6667, 0.5365], ["C", 0.0, 0.1667, 0.5365], ["Si", 0.1667, 0.5, 0.4946], ["Si", 0.3333, 0.8333, 0.4946], ["Si", 0.1667, 1.0, 0.4946], ["Si", 0.3333, 0.3333, 0.4946], ["Si", 0.5, 0.6667, 0.4946], ["Si", 0.5, 0.1667, 0.4946], ["Si", 0.6667, 0.5, 0.4946], ["Si", 0.8333, 0.8333, 0.4946], ["Si", 0.6667, 1.0, 0.4946], ["Si", 0.8333, 0.3333, 0.4946], ["Si", 0.0, 0.6667, 0.4946], ["Si", 0.0, 0.1667, 0.4946], ["C", 0.1667, 0.6667, 0.4807], ["C", 0.3333, 0.0, 0.4807], ["C", 0.1667, 0.1667, 0.4807], ["C", 0.3333, 0.5, 0.4807], ["C", 0.5, 0.8333, 0.4807], ["C", 0.5, 0.3333, 0.4807], ["C", 0.6667, 0.6667, 0.4807], ["C", 0.8333, 0.0, 0.4807], ["C", 0.6667, 0.1667, 0.4807], ["C", 0.8333, 0.5, 0.4807], ["C", 0.0, 0.8333, 0.4807], ["C", 0.0, 0.3333, 0.4807], ["Si", 0.1667, 0.6667, 0.4389], ["Si", 0.3333, 0.0, 0.4389], ["Si", 0.1667, 0.1667, 0.4389], ["Si", 0.3333, 0.5, 0.4389], ["Si", 0.5, 0.8333, 0.4389], ["Si", 0.5, 0.3333, 0.4389], ["Si", 0.6667, 0.6667, 0.4389], ["Si", 0.8333, 0.0, 0.4389], ["Si", 0.6667, 0.1667, 0.4389], ["Si", 0.8333, 0.5, 0.4389], ["Si", 0.0, 0.8333, 0.4389], ["Si", 0.0, 0.3333, 0.4389], ["C", 1.0, 0.5, 0.4251], ["C", 0.1667, 0.8333, 0.4251], ["C", 0.0, 0.0, 0.4251], ["C", 0.1667, 0.3333, 0.4251], ["C", 0.3333, 0.6667, 0.4251], ["C", 0.3333, 0.1667, 0.4251], ["C", 0.5, 0.5, 0.4251], ["C", 0.6667, 0.8333, 0.4251], ["C", 0.5, 1.0, 0.4251], ["C", 0.6667, 0.3333, 0.4251], ["C", 0.8333, 0.6667, 0.4251], ["C", 0.8333, 0.1667, 0.4251], ["Si", 1.0, 0.5, 0.3833], ["Si", 0.1667, 0.8333, 0.3833], ["Si", 0.0, 0.0, 0.3833], ["Si", 0.1667, 0.3333, 0.3833], ["Si", 0.3333, 0.6667, 0.3833], ["Si", 0.3333, 0.1667, 0.3833], ["Si", 0.5, 0.5, 0.3833], ["Si", 0.6667, 0.8333, 0.3833], ["Si", 0.5, 1.0, 0.3833], ["Si", 0.6667, 0.3333, 0.3833], ["Si", 0.8333, 0.6667, 0.3833], ["Si", 0.8333, 0.1667, 0.3833], ["C", 0.1667, 0.6667, 0.3693], ["C", 0.3333, 0.0, 0.3693], ["C", 0.1667, 0.1667, 0.3693], ["C", 0.3333, 0.5, 0.3693], ["C", 0.5, 0.8333, 0.3693], ["C", 0.5, 0.3333, 0.3693], ["C", 0.6667, 0.6667, 0.3693], ["C", 0.8333, 0.0, 0.3693], ["C", 0.6667, 0.1667, 0.3693], ["C", 0.8333, 0.5, 0.3693], ["C", 0.0, 0.8333, 0.3693], ["C", 0.0, 0.3333, 0.3693], ["H", 0.1667, 0.6667, 0.3457], ["H", 0.3333, 0.0, 0.3457], ["H", 0.1667, 0.1667, 0.3457], ["H", 0.3333, 0.5, 0.3457], ["H", 0.5, 0.8333, 0.3457], ["H", 0.5, 0.3333, 0.3457], ["H", 0.6667, 0.6667, 0.3457], ["H", 0.8333, 0.0, 0.3457], ["H", 0.6667, 0.1667, 0.3457], ["H", 0.8333, 0.5, 0.3457], ["H", 0.0, 0.8333, 0.3457], ["H", 0.0, 0.3333, 0.3457], ["Si", 0.9987, 0.4974, 0.9996], ["Si", 0.1651, 0.8339, 0.9992], ["Si", 0.9973, 0.9978, 0.9996], ["Si", 0.1639, 0.3316, 0.9998], ["Si", 0.3316, 0.6643, 0.0007], ["Si", 0.3327, 0.1644, 0.9998], ["Si", 0.4973, 0.4961, 0.0006], ["Si", 0.6671, 0.8329, 0.0007], ["Si", 0.4984, 0.9978, 0.0015], ["Si", 0.6631, 0.3309, 0.0006], ["Si", 0.8353, 0.667, 0.9994], ["Si", 0.8321, 0.1669, 0.0015], ["C", 0.1647, 0.6667, 0.0131], ["C", 0.3319, 0.9979, 0.0138], ["C", 0.1656, 0.1645, 0.013], ["C", 0.3316, 0.498, 0.014], ["C", 0.4998, 0.832, 0.0143], ["C", 0.4978, 0.3306, 0.0146], ["C", 0.6666, 0.6653, 0.0131], ["C", 0.8327, 1.0, 0.014], ["C", 0.6649, 0.1651, 0.0143], ["C", 0.8316, 0.4986, 0.0132], ["C", 1.0, 0.8333, 0.0138], ["C", 0.9983, 0.332, 0.0146], ["Si", 0.166, 0.6668, 0.0553], ["Si", 0.3326, 0.9994, 0.0557], ["Si", 0.1665, 0.1662, 0.0552], ["Si", 0.3328, 0.4993, 0.0556], ["Si", 0.5, 0.833, 0.0559], ["Si", 0.4994, 0.3327, 0.0559], ["Si", 0.6668, 0.6663, 0.0554], ["Si", 0.8335, 0.0001, 0.0558], ["Si", 0.6664, 0.1665, 0.056], ["Si", 0.833, 0.4999, 0.0553], ["Si", 0.0003, 0.8333, 0.0555], ["Si", 0.9998, 0.3332, 0.0558], ["C", 0.1667, 0.5, 0.0695], ["C", 0.3333, 0.8333, 0.0695], ["C", 0.1667, 1.0, 0.0695], ["C", 0.3333, 0.3333, 0.0695], ["C", 0.5, 0.6667, 0.0695], ["C", 0.5, 0.1667, 0.0695], ["C", 0.6667, 0.5, 0.0695], ["C", 0.8333, 0.8333, 0.0695], ["C", 0.6667, 1.0, 0.0695], ["C", 0.8333, 0.3333, 0.0695], ["C", 0.0, 0.6667, 0.0695], ["C", 0.0, 0.1667, 0.0695], ["Si", 0.1667, 0.5, 0.1113], ["Si", 0.3333, 0.8333, 0.1113], ["Si", 0.1667, 1.0, 0.1113], ["Si", 0.3333, 0.3333, 0.1113], ["Si", 0.5, 0.6667, 0.1113], ["Si", 0.5, 0.1667, 0.1113], ["Si", 0.6667, 0.5, 0.1113], ["Si", 0.8333, 0.8333, 0.1113], ["Si", 0.6667, 1.0, 0.1113], ["Si", 0.8333, 0.3333, 0.1113], ["Si", 0.0, 0.6667, 0.1113], ["Si", 0.0, 0.1667, 0.1113], ["C", 0.1667, 0.6667, 0.1253], ["C", 0.3333, 0.0, 0.1253], ["C", 0.1667, 0.1667, 0.1253], ["C", 0.3333, 0.5, 0.1253], ["C", 0.5, 0.8333, 0.1253], ["C", 0.5, 0.3333, 0.1253], ["C", 0.6667, 0.6667, 0.1253], ["C", 0.8333, 0.0, 0.1253], ["C", 0.6667, 0.1667, 0.1253], ["C", 0.8333, 0.5, 0.1253], ["C", 0.0, 0.8333, 0.1253], ["C", 0.0, 0.3333, 0.1253], ["Si", 0.1667, 0.6667, 0.167], ["Si", 0.3333, 0.0, 0.167], ["Si", 0.1667, 0.1667, 0.167], ["Si", 0.3333, 0.5, 0.167], ["Si", 0.5, 0.8333, 0.167], ["Si", 0.5, 0.3333, 0.167], ["Si", 0.6667, 0.6667, 0.167], ["Si", 0.8333, 0.0, 0.167], ["Si", 0.6667, 0.1667, 0.167], ["Si", 0.8333, 0.5, 0.167], ["Si", 0.0, 0.8333, 0.167], ["Si", 0.0, 0.3333, 0.167], ["C", 1.0, 0.5, 0.1808], ["C", 0.1667, 0.8333, 0.1808], ["C", 0.0, 0.0, 0.1808], ["C", 0.1667, 0.3333, 0.1808], ["C", 0.3333, 0.6667, 0.1808], ["C", 0.3333, 0.1667, 0.1808], ["C", 0.5, 0.5, 0.1808], ["C", 0.6667, 0.8333, 0.1808], ["C", 0.5, 1.0, 0.1808], ["C", 0.6667, 0.3333, 0.1808], ["C", 0.8333, 0.6667, 0.1808], ["C", 0.8333, 0.1667, 0.1808], ["Si", 1.0, 0.5, 0.2227], ["Si", 0.1667, 0.8333, 0.2227], ["Si", 0.0, 0.0, 0.2227], ["Si", 0.1667, 0.3333, 0.2227], ["Si", 0.3333, 0.6667, 0.2227], ["Si", 0.3333, 0.1667, 0.2227], ["Si", 0.5, 0.5, 0.2227], ["Si", 0.6667, 0.8333, 0.2227], ["Si", 0.5, 1.0, 0.2227], ["Si", 0.6667, 0.3333, 0.2227], ["Si", 0.8333, 0.6667, 0.2227], ["Si", 0.8333, 0.1667, 0.2227], ["C", 0.1667, 0.6667, 0.2366], ["C", 0.3333, 0.0, 0.2366], ["C", 0.1667, 0.1667, 0.2366], ["C", 0.3333, 0.5, 0.2366], ["C", 0.5, 0.8333, 0.2366], ["C", 0.5, 0.3333, 0.2366], ["C", 0.6667, 0.6667, 0.2366], ["C", 0.8333, 0.0, 0.2366], ["C", 0.6667, 0.1667, 0.2366], ["C", 0.8333, 0.5, 0.2366], ["C", 0.0, 0.8333, 0.2366], ["C", 0.0, 0.3333, 0.2366], ["H", 0.1667, 0.6667, 0.2603], ["H", 0.3333, 0.0, 0.2603], ["H", 0.1667, 0.1667, 0.2603], ["H", 0.3333, 0.5, 0.2603], ["H", 0.5, 0.8333, 0.2603], ["H", 0.5, 0.3333, 0.2603], ["H", 0.6667, 0.6667, 0.2603], ["H", 0.8333, 0.0, 0.2603], ["H", 0.6667, 0.1667, 0.2603], ["H", 0.8333, 0.5, 0.2603], ["H", 0.0, 0.8333, 0.2603], ["H", 0.0, 0.3333, 0.2603], ["O", 0.8674, 0.8577, 0.9142], ["Ti", 0.8079, 0.5965, 0.7853], ["Sn", 0.8602, 0.8727, 0.6715], ["O", 0.6379, 0.4604, 0.9156], ["Ti", 0.5387, 0.7178, 0.7664], ["O", 0.6536, 0.0043, 0.6897], ["O", 0.6448, 0.3129, 0.9643], ["O", 0.8153, 0.3331, 0.6919], ["O", 0.6252, 0.8203, 0.8601], ["O", 0.418, 0.2229, 0.8647], ["O", 0.1625, 0.4748, 0.9097], ["O", 0.0508, 0.0017, 0.7599], ["O", 0.975, 0.623, 0.7998], ["O", 0.4168, 0.7618, 0.7505], ["O", 0.3455, 0.1662, 0.6418], ["O", 0.124, 0.5446, 0.7547], ["Ti", 0.3451, 0.0545, 0.831], ["O", 0.6769, 0.7616, 0.6967], ["Ti", 0.4913, 0.3482, 0.9382], ["O", 0.2424, 0.9349, 0.7969], ["O", 0.1531, 0.3278, 0.9643], ["O", 0.9683, 0.049, 0.6982], ["O", 0.4328, 0.1907, 0.7536], ["Ti", 0.3091, 0.4807, 0.8931], ["Sn", 0.9161, 0.4126, 0.7303], ["O", 0.2238, 0.0476, 0.7049], ["O", 0.3373, 0.6695, 0.9649], ["Sn", 0.3306, 0.5437, 0.8215], ["Sn", 0.5156, 0.8039, 0.6745], ["O", 0.9591, 0.0612, 0.8104], ["O", 0.3701, 0.6196, 0.6983], ["Sn", 0.4937, 0.81, 0.9403], ["O", 0.7301, 0.5907, 0.8596], ["O", 0.8593, 0.7415, 0.7575], ["Ti", 0.1286, 0.1814, 0.8272], ["O", 0.9275, 0.2612, 0.753], ["Sn", 0.3239, 0.9984, 0.6703], ["O", 0.9714, 0.1606, 0.9171], ["Ti", 0.8505, 0.9943, 0.9339], ["O", 0.8555, 0.6809, 0.9634], ["Sn", 0.2498, 0.6926, 0.721], ["O", 0.487, 0.1618, 0.9194], ["O", 0.1673, 0.8541, 0.962], ["O", 0.4976, 0.9943, 0.9641], ["Ti", 0.2747, 0.4527, 0.672], ["O", 0.3435, 0.1593, 0.9634], ["Ti", 0.6558, 0.6908, 0.8401], ["O", 0.1928, 0.2921, 0.8656], ["Ti", 0.8831, 0.9136, 0.7809], ["O", 0.9974, 0.5082, 0.642], ["O", 0.3392, 0.3308, 0.6879], ["Ti", 0.2494, 0.1697, 0.8835], ["O", 0.0002, 0.9963, 0.6415], ["O", 0.7209, 0.3518, 0.8585], ["O", 0.4594, 0.67, 0.907], ["O", 0.5131, 0.1698, 0.6856], ["Sn", 0.7401, 0.6384, 0.7213], ["O", 0.6762, 0.8402, 0.6429], ["O", 0.387, 0.934, 0.851], ["O", 0.6708, 0.844, 0.964], ["Ti", 0.9778, 0.7991, 0.9347], ["Sn", 0.6673, 0.1721, 0.9361], ["O", 0.9977, 0.4899, 0.964], ["Sn", 0.1275, 0.3613, 0.7682], ["O", 0.4999, 0.0007, 0.6425], ["O", 0.1747, 0.8491, 0.6434], ["O", 0.9208, 0.7434, 0.6948], ["O", 0.5658, 0.56, 0.7482], ["Sn", 0.5117, 0.3411, 0.6668], ["O", 0.3556, 0.8512, 0.6915], ["Ti", 0.3192, 0.9979, 0.9347], ["O", 0.0451, 0.5801, 0.7026], ["Sn", 0.4359, 0.3591, 0.7713], ["O", 0.3494, 0.4927, 0.7781], ["O", 0.4742, 0.4986, 0.8439], ["O", 0.4861, 0.4871, 0.6425], ["O", 0.1263, 0.3546, 0.6974], ["O", 0.4953, 0.4788, 0.9648], ["Sn", 0.0132, 0.3474, 0.9382], ["O", 0.804, 0.7539, 0.8094], ["O", 0.8269, 0.1692, 0.9642], ["O", 0.5166, 0.1942, 0.8178], ["Sn", 0.2379, 0.0186, 0.7506], ["O", 0.2883, 0.2276, 0.8046], ["Sn", 0.4433, 0.813, 0.8742], ["O", 0.7953, 0.4894, 0.748], ["O", 0.1862, 0.0034, 0.912], ["O", 0.3426, 0.3351, 0.9117], ["O", 0.8128, 0.1669, 0.6415], ["O", 0.6713, 0.3364, 0.6412], ["Ti", 0.1633, 0.7338, 0.787], ["O", 0.6659, 0.9915, 0.9192], ["O", 0.8345, 0.337, 0.9146], ["O", 0.7168, 0.8816, 0.7633], ["Ti", 0.1455, 0.1891, 0.7062], ["O", 0.2589, 0.6769, 0.8078], ["O", 0.1642, 0.0473, 0.85], ["Ti", 0.6888, 0.1626, 0.6707], ["O", 0.532, 0.7073, 0.8075], ["O", 0.8357, 0.6719, 0.6416], ["Sn", 0.8039, 0.496, 0.8911], ["O", 0.9703, 0.6688, 0.9082], ["O", 0.372, 0.8663, 0.913], ["Sn", 0.8913, 0.5571, 0.6706], ["O", 0.2189, 0.2666, 0.7451], ["O", 0.1912, 0.8132, 0.7465], ["O", 0.3582, 0.6609, 0.6435], ["O", 0.9782, 0.9825, 0.9634], ["O", 0.1299, 0.3607, 0.8131], ["O", 0.1729, 0.3463, 0.6403], ["Ti", 0.5752, 0.361, 0.8405], ["O", 0.3019, 0.6067, 0.8613], ["O", 0.6854, 0.4881, 0.6898], ["O", 0.6183, 0.4541, 0.7996]]}, "definitions": "The barrier for holes is the channel's valence edge less the insulator's, and that for electrons is the insulator's conduction edge less the channel's. By our own rule, the glass's valence edge passes over one filled level for every 20 anions, which in oxides usually puts it 0.2 to 0.7 eV under the highest, and with nitrogen can put it further. Its conduction edge passes over up to as many empty levels that are spread over fewer than ten atoms.", "run_times": ["r²SCAN and HSE06 on the channel's crystal (8 atoms): 8 s on 16 vCPUs (Intel Xeon).", "melt, quench and vibrations of the glass with PET-MAD, 6 runs (108 atoms): 1,410 to 3,450 s each on 4 vCPUs (AMD EPYC).", "r²SCAN relaxation of the glass in the DFT code, 6 runs (108 atoms): 297 to 1,171 s each on 16 vCPUs (Intel Xeon).", "levels of the glass in the DFT code, once with HSE06 and twice with dielectric-dependent PBE0, 6 runs (108 atoms): 498 to 1,029 s each on 16 vCPUs (Intel Xeon).", "melt and quench of the insulator on the channel with PET-MAD, 10 runs (282 atoms): 1,013 to 1,596 s each on 16 vCPUs (AMD EPYC, Intel Xeon).", "r²SCAN relaxation of the stack in the DFT code, 10 runs (378 atoms): 293 to 810 s each on 16 vCPUs (Intel Xeon)."]}